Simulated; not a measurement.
{"formula": "NaNbOBr4", "space_group": "C2", "property": "orbital make-up of the electronic states", "method": {"name": "r²SCAN+rVV10, with Löwdin's projections of the states", "program": "our DFT code", "known_error": "In our tests on 61 crystals, our DFT code and VASP agreed within 0.05 eV on a centre and 1 point on a share nine times in ten, but another choice of orbitals often changes a share by 10 to 60% of itself, and typically moves a centre by 0.1 eV, or by 0.3 for an early metal's d and 0.7 for a metal's p."}, "notes": ["Our DFT code projects the states on free atoms' orbitals, made orthogonal by Löwdin's method, and our own script averages over energy, so counts and shares are approximate.", "A shell's centre is the mean energy of the middle 80% of its filled states, over all its element's atoms, and its marks are the means around their 10% and 90% points. Its count includes its share of the bonds, so a formally empty shell has one too.", "What a shell has below the lowest energy that is counted, as in the 2s bands of N, O and F, is left out, so its count can be short.", "Energies are from the valence-band top, and states are counted down to −12 eV. A shell may have gaps between its marks, so its centre is a mean and needn't be a level. Weight in a distant band can pull a mark far out, and the centre too.", "The shares of the highest filled and the lowest empty state are means over any states that are degenerate with them. Those within 0.3 eV can differ, since a flatter band nearby can outweigh that state.", "The rest of the states lies in shells that aren't named, such as most elements' outer s, or in no orbital, as between the atoms. Most metals' empty p shells aren't projected on, so their neighbours' counts and shares take in part of that weight.", "These states are calculated without spin–orbit coupling, which would split Br 4p.", "The remaining notes are on the crystal's structure and ground state.", "The gap of a halide in r²SCAN+rVV10 is typically 25 to 35% too narrow, by our tests."], "structure": {"cell": {"a": 13.298, "b": 3.926, "c": 7.221, "beta": 106.86}, "sites": [["Na", "2a", 0, 0, 0], ["Nb", "2b", 0, 0.4455, 0.5], ["O", "2b", 0, 0.9939, 0.5], ["Br", "4c", 0.1362, 0.5049, 0.3142], ["Br", "4c", 0.1437, 0.5073, 0.8199]], "relaxed_in": "r²SCAN+rVV10", "starting_structure": "a calculated one from the Open Quantum Materials Database"}, "values": {"filled_shells": {"Nb 4d": {"electrons_per_atom": 2.9, "centre_eV": -3.24, "lower_mark_eV": -4.8, "upper_mark_eV": -1.5}, "O 2p": {"electrons_per_atom": 4.7, "centre_eV": -3.46, "lower_mark_eV": -5.2, "upper_mark_eV": -1.3}, "Br 4p": {"electrons_per_atom": 5.3, "centre_eV": -1.45, "lower_mark_eV": -3.2, "upper_mark_eV": -0.3}}, "shares_within_0.3_eV_of_the_valence_band_top_percent": {"Br 4p": 98, "Nb 4d": 1, "the rest": 1}, "shares_within_0.3_eV_of_the_conduction_band_bottom_percent": {"Nb 4d": 73, "Br 4p": 22, "the rest": 5}, "shares_of_the_highest_filled_state_percent": {"Br 4p": 99, "Nb 4d": 1}, "shares_of_the_lowest_empty_state_percent": {"Nb 4d": 74, "Br 4p": 15, "the rest": 11}}, "ground_state": {"method": "r²SCAN+rVV10", "program": "our DFT code", "energy_above_hull_meV_per_atom": 23, "magnetic_order": "none"}, "run_times": {"this_property": ["Our DFT code, r²SCAN+rVV10 single point with density of states (7 atoms, 196 k-points, 1,800-point k-mesh for the density of states): 57 s on 16 vCPUs (Intel Xeon)."]}}